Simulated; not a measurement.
{"property": "adsorption energy", "adsorbate": "SiI4", "adsorbate_name": "silicon tetraiodide", "adsorbate_formula": "I4Si", "surface": "bare Mo(110)", "series": ["Adsorption of the compounds SiX4 on bare Mo(110), changing the ligands", "Adsorption of the compounds MI4 on bare Mo(110), changing the central atom M", "Adsorption of SiI4 on the close-packed faces of bare metals, changing the metal", "Adsorption of SiI4 on the metals, nitrides and oxides that meet in selective deposition, changing the surface"], "definition": "The energy of the slab with one adsorbate, less those of the relaxed clean slab and the free adsorbate, so that a negative one means binding. It has no zero-point, thermal or spin–orbit term.", "method": "Plane-wave PAW DFT, with a dipole correction and Gaussian smearing of 0.2 eV, extrapolated to none. r²SCAN+rVV10 relaxed the slabs at a cutoff of 570 eV with a Γ-centred 3×3 mesh. rev-vdW-DF2 and vdW-DF2 each relaxed the lowest structure and its references again, with no search of its own (so a looser form may be lower in it) and with the slab scaled to its own lattice, at 510 eV (570 for vdW-DF2). The free adsorbate is in a box, at Γ with 0.01 eV of smearing. The DFT code's cutoffs are the middle of a smooth edge, and its single points have its search for lower electronic states. The slab's runs have no spin.", "slab": "The slab was cut from the bulk crystal, with 4 atomic layers. The lowest 2 are held at the bulk's places. Its cell has 64 Mo, and one adsorbate on one side, which is 0.89 per nm².", "search": "The learned potential PET-MAD with D3 and another learned potential proposed poses from 208 starts and 48 further moves. DFT took a few steps in 6 trials, and went on to relax 3. The search was for the whole molecule, and didn't look for its reactions, whose products may lie much lower. Starts were put in contact, so a barrier may lie between the gas and a structure here.", "known_errors": "Against 21 measured energies of atoms, CH₃, CO and NO on late transition metals, most at a higher coverage than ours, r²SCAN+rVV10 failed our check. It missed them by 0.55 eV on average (23% of their mean), always binding too strongly, and changes between like cases by 0.14 eV (38%). The other methods' errors in the energies were 20% in rev-vdW-DF2, 8% in vdW-DF2 and 8% in RPBE. For CO and NO alone r²SCAN+rVV10's error was 51%, and it put CO on another site on 4 of 5 metals where it is measured on top. None of those adsorbates had Si. Against the RPA on its own structures, on Cu, Ru, Mo and TiN, r²SCAN+rVV10 bound molecules more strongly by 0.42 eV on average (44%, in 38 cases), and atoms and radicals by 0.45 eV (12%, in 17). rev-vdW-DF2 did so by 21% and 13%. In 70 random cases, two searches that were at least as thorough as this one differed by over 0.05 eV in five (by up to 1.2 eV, or about 50%), and in a sixth only one of them found a minimum with the molecule whole. So a lower structure is missed in a few per cent or more. In 25 cases, 1.3 to 2 times the area moved the energy by 0.02 eV on average (1%), and 0.19 at most. On ten metallic faces two more held layers moved CO's and O's energies by 0.06 eV on average (2%), and by 0.13 at most.", "outcome": "No start stayed whole when DFT relaxed it, even one that began with no bond to the surface, so there is no value for the whole adsorbate. The rest is for the lowest product of those starts or of the same at other sites, which needn't be the lowest that there is.", "energy_of_that_product_eV": {"r²SCAN+rVV10": -9.5, "rev-vdW-DF2": -8.8, "vdW-DF2": -6.82}, "agreement": "The 3 functionals agree on the sign. They span 2.68 eV, or 28% of r²SCAN+rVV10's value.", "in_r²SCAN+rVV10": {"geometry": {"about": "A bond here is a distance within 0.4 Å of the sum of two covalent radii, or 0.3 Å with H.", "binding": "It is split into Si (bonded to the surface's Mo) and 4 × I (bonded to the surface's Mo). Within the adsorbate 4 I–Si bonds opened.", "bonds_to_the_surface": {"adsorbate Si (which had bonds to 4 I) to surface Mo": {"ang": [2.47, 2.47, 2.62, 2.98], "bond_index_ICOBI": [0.69, 0.69, 0.56, 0.28]}, "adsorbate I (which had bonds to 1 Si) to surface Mo": {"ang": [2.79, 2.79, 2.82, 2.82, 2.82, 2.82, 2.82, 2.82, 2.94, 2.94, 2.94, 2.96], "bond_index_ICOBI": [0.37, 0.37, 0.36, 0.36, 0.34, 0.34, 0.34, 0.34, 0.29, 0.26, 0.26, 0.27]}}, "height_of_its_lowest_Si_over_the_outermost_Mo_ang": 1.89, "largest_move_in_the_slab_but_for_H_ang": {"Mo": 0.15}, "shortest_distance_to_its_periodic_images_ang": 4.41}, "rVV10's_term_within_the_whole_eV": -1.17, "bader_charges_e": {"net_on_the_adsorbate's_atoms": -2.02, "at_its_closest_bonds_before_and_after": {"adsorbate I (which had bonds to 1 Si)": [-0.51, -0.42], "adsorbate Si (which had bonds to 4 I)": [2.04, -0.28], "surface Mo": [-0.07, 0.07]}}, "dipole_of_the_free_adsorbate_debye": 0.02, "work_function_clean_and_covered_eV": [4.74, 4.17], "d_band_centre_of_the_clean_site_from_the_fermi_level_eV": {"Mo": -0.22}, "other_relaxed_structures": [{"binding": "It is split into ISi (bonded to the surface's Mo) and 3 × I (bonded to the surface's Mo). Within the adsorbate 3 I–Si bonds opened.", "energy_from_the_same_zero_eV": -8.22}], "structure": {"about": "In Å, from the slab's nearest atom, with z along the outward normal.", "cell_ang": [[10.891, 0.0, 0.0], [-3.63, 10.268, 0.0], [0.0, 0.0, 28.0]], "adsorbate": ["Si -1.13 -1.19 1.84", "I -4.92 1.48 2.22", "I -2.32 -4.50 2.24", "I 2.42 -3.70 2.24", "I 1.59 1.03 2.24"], "nearest_atoms_of_the_slab": ["Mo 0.00 0.00 0.00", "Mo -1.88 -2.66 0.00", "Mo -2.70 -0.09 0.05", "Mo 1.76 2.56 -0.08", "Mo -3.70 -5.17 -0.08", "Mo 2.76 -0.08 -0.07", "Mo -0.88 -5.23 -0.07", "Mo 1.77 -5.16 -0.08", "Mo 3.58 -2.60 -0.08", "Mo -3.64 2.51 -0.08", "Mo -5.46 -0.06 -0.08", "Mo -6.41 2.54 -0.08", "Mo 0.81 -2.56 0.04", "Mo 4.54 -5.20 -0.04", "Mo -1.01 2.57 -0.09", "Mo -4.64 -2.57 -0.09"]}}, "as_the_other_functionals_relaxed_it": {"rev-vdW-DF2": {"lattice_longer_by_percent": 0.1, "bond_from_its_Si_to_Mo_ang": 2.49}, "vdW-DF2": {"lattice_longer_by_percent": 2.7, "bond_from_its_Si_to_Mo_ang": 2.52}}, "orbital_levels_from_the_vacuum_eV": {"about": "An empty level within 1.2 eV of the vacuum is left out.", "r²SCAN+rVV10": {"free_adsorbate": {"highest_filled": -6.88, "lowest_empty": -3.25}}}, "runs_below": "They are those on the slab with its adsorbate, and any that ran out of memory. The references' had like inputs, and are left out with their warnings. The first steps were stopped after six on purpose, which the DFT code can call a failure.", "run_times": ["relaxations with a learned potential, and not DFT (69 atoms): 9 s on one shared H100.", "search for poses with the learned potential PET-MAD-S 1.6.0 and D3 (69 atoms): 475 s on 16 vCPUs (AMD EPYC).", "r²SCAN+rVV10 first steps from several poses in the DFT code, 2 runs (69 atoms): 362 to 6,280 s each on 8 vCPUs (AMD EPYC, Intel Xeon).", "r²SCAN+rVV10 relaxation, 3 runs (69 atoms): 967 to 2,279 s each on 8 vCPUs (AMD EPYC, Intel Xeon).", "run in the DFT code that needed more memory, 2 runs: 310 to 494 s each on 8 vCPUs (AMD EPYC).", "r²SCAN+rVV10 single point (69 atoms): 1,436 s on 16 vCPUs (Intel Xeon).", "r²SCAN+rVV10 single point (69 atoms): 1,093 s on 8 vCPUs (Intel Xeon).", "rev-vdW-DF2 relaxation (69 atoms): 728 s on 8 vCPUs (Intel Xeon).", "rev-vdW-DF2 single point (69 atoms): 388 s on 8 vCPUs (Intel Xeon).", "vdW-DF2 relaxation (69 atoms): 378 s on 8 vCPUs (AMD EPYC).", "vdW-DF2 single point (69 atoms): 135 s on 16 vCPUs (Intel Xeon)."]}